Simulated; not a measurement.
{"formula": "Pb3O(OH)2I2", "space_group": "C2/m", "property": "surface energy and band edges", "of": {"face": "(1 0 0)", "termination": "I, with Pb at 1.11 Å beneath it as cut"}, "method": {"name": "r²SCAN on a slab, with HSE06 for the band edges that are marked so", "program": "dft", "known_error": "In our tests on ten faces, ionisation energies were on average 0.4 eV off in HSE06 and 0.8 in r²SCAN, and up to 1.1 and 1.7 too low (MgO), and seven faces' affinities 0.3 and 0.4 eV off on average, and up to 0.9 and 1.2; the surface energy is untested."}, "notes": ["The band edges are the crystal's own, and leave out the face's states in the gap.", "The cut isn't flat, but goes round some atoms.", "The cut breaks 13.4 Pb–I (3.54 to 3.70 Å) bonds per nm², for the two new faces together.", "The slab is bare and stoichiometric. A learned potential (PET-OMat) chose its cut and starting positions, from which r²SCAN relaxed it, with its middle held. A reconstruction may have been missed.", "The remaining notes are on the crystal's structure and ground state.", "The gap in r²SCAN is typically 20 to 30% too narrow, by our tests.", "With spin–orbit coupling a gap in r²SCAN is usually too narrow, so it needn't be nearer the real one than the gap without."], "structure": {"cell": {"a": 13.623, "b": 6.027, "c": 12.373, "beta": 106.72}, "sites": [["Pb", "4i", 0.0613, 0, 0.889], ["Pb", "4i", 0.2027, 0, 0.351], ["Pb", "4i", 0.3818, 0, 0.8866], ["O", "4g", 0, 0.2485, 0], ["O", "8j", 0.0717, 0.238, 0.2486], ["H", "8j", 0.0362, 0.3018, 0.2984], ["I", "4i", 0.1549, 0, 0.5942], ["I", "4i", 0.2879, 0, 0.1331]], "relaxed_in": "r²SCAN", "starting_structure": "a calculated one from the Open Quantum Materials Database", "slab": {"atoms": 60, "thickness_A": 19.6, "surface_cell": {"a": 6.03, "b": 12.37, "gamma": 90.0}}}, "values": {"surface_energy_J_per_m2": 0.21, "ionisation_energy_eV": 6.19, "electron_affinity_eV": 3.49, "ionisation_energy_hse06_eV": 6.53, "electron_affinity_hse06_eV": 3.36, "gap_at_face_eV": 2.56, "filled_surface_states_above_valence_top_eV": 0.15, "tensile_surface_stress_averaged_over_directions_N_per_m": 0.4, "outer_atoms_move_out_from_slab_middle_A": {"I": -0.3}}, "ground_state": {"method": "r²SCAN", "program": "dft", "energy_above_hull_meV_per_atom": 15, "magnetic_order": "none"}, "notes_on_the_results": {"notes": ["The values leave out spin–orbit coupling, which takes the crystal's gap from 2.70 to 2.43 eV, and can move both band edges."]}, "run_times": {"this_property": ["The learned potential PET-OMat, first guess at the structure, which DFT may not use (20 atoms): 9 s on 4 vCPUs (Intel Xeon).", "The learned potential PET-OMat, screening and relaxations of candidate slabs, 3 runs (at most 128 atoms): from 79 s (1 face) to 11 min (15 faces) on 16 vCPUs (Intel Xeon), summing to 14 min.", "r²SCAN relaxation in a fixed cell, 8 runs (cell with vacuum): from 14 s (20 atoms, 9 k-points, 7 steps) to 82 s (40 atoms, 9 k-points, 14 steps) on 16 vCPUs (Intel Xeon), summing to 6.3 min.", "r²SCAN single point, 6 runs (cell with vacuum): from 17 s (40 atoms, 8 k-points) to 35 s (60 atoms, 8 k-points) on 16 vCPUs (Intel Xeon), summing to 2.4 min.", "r²SCAN single point, 8 runs: from 7 s (20 atoms, 4 k-points, cell with vacuum) to 47 s (20 atoms, 48 k-points) on 4 vCPUs (Intel Xeon), summing to 4.2 min.", "r²SCAN single point with band energies, 3 runs (cell with vacuum): from 24 s (40 atoms, 16 k-points, bands at 13 k-points) to 1.7 min (60 atoms, 8 k-points, bands at 14 k-points) on 16 vCPUs (Intel Xeon), summing to 2.7 min.", "r²SCAN single point with band energies, 2 runs (20 atoms, bands at 1 k-point): 22 s (25 k-points) and 25 s (24 k-points) on 4 vCPUs (Intel Xeon).", "HSE06 single point with band energies (20 atoms, 24 k-points, bands at 3 k-points): 24 s on 32 vCPUs (Intel Xeon).", "HSE06 single point, 3 runs (cell with vacuum): from 18 s (20 atoms, 4 k-points) to 32 s (40 atoms, 2 k-points) on 16 vCPUs (Intel Xeon), summing to 69 s.", "Together these used 7.7 vCPU-hours.", "These runs were for 5 cuts of its faces together."]}}